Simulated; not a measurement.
{"formula": "Ca3MgMnO6", "space_group": "R-3c", "property": "orbital make-up of the electronic states", "method": {"name": "r²SCAN+U (U = 1.7 eV on Mn), with Löwdin's projections of the states", "program": "our DFT code", "known_error": "In our tests on eleven compounds of Cr to Ni, VASP's U, which acts on other orbitals than our DFT code's, gave the d states 1 to 9 points more of the valence edge, in one made the lowest empty state another band's, and moved the d states' centre up by up to 0.4 eV and the anion's p down by up to 0.6 in the five where those were compared, while another choice of orbitals often changes a share by 10 to 60% of itself."}, "notes": ["Our DFT code projects the states on free atoms' orbitals, made orthogonal by Löwdin's method, and our own script averages over energy, so counts and shares are approximate.", "A shell's centre is the mean energy of the middle 80% of its filled states, over all its element's atoms, and its marks are the means around their 10% and 90% points. Its count includes its share of the bonds, so a formally empty shell has one too.", "What a shell has below the lowest energy that is counted, as in the 2s bands of N, O and F, is left out, so its count can be short.", "Energies are from the valence-band top, and states are counted down to −12 eV. A shell may have gaps between its marks, so its centre is a mean and needn't be a level. Weight in a distant band can pull a mark far out, and the centre too.", "The U lowers the filled states of the shell that it acts on and raises the empty ones, so these figures depend on its size.", "The shares of the highest filled and the lowest empty state are means over any states that are degenerate with them. Those within 0.3 eV can differ, since a flatter band nearby can outweigh that state.", "The rest of the states lies in shells that aren't named, such as most elements' outer s, or in no orbital, as between the atoms. Most metals' empty p shells aren't projected on, so their neighbours' counts and shares take in part of that weight.", "The empty d shell of Ca is projected on for the shares, and not for the counts.", "The d shell of Ca is wide enough to take in part of the neighbours' states, so its weight in the filled states can be too high.", "The remaining notes are on the crystal's structure and ground state.", "In our tests on oxides, the gap in r²SCAN with a U missed measured ones by 0.5 eV on average, and was about as often too wide as too narrow.", "r²SCAN+U can choose the wrong magnetic order, or give one to a crystal that really has none."], "values": {"filled_shells": {"Mn 3d": {"electrons_per_atom": 4.8, "centre_eV": -3.46, "lower_mark_eV": -5.0, "upper_mark_eV": -0.8}, "O 2p": {"electrons_per_atom": 5.3, "centre_eV": -1.86, "lower_mark_eV": -3.8, "upper_mark_eV": -0.3}}, "shares_within_0.3_eV_of_the_valence_band_top_percent": {"O 2p": 94, "Ca 3d": 3, "Mn 3d": 2, "the rest": 2}, "shares_within_0.3_eV_of_the_conduction_band_bottom_percent": {"Mn 3d": 51, "O 2p": 37, "Ca 3d": 6, "the rest": 7}, "shares_of_the_highest_filled_state_percent": {"O 2p": 96, "Ca 3d": 2, "the rest": 1}, "shares_of_the_lowest_empty_state_percent": {"Mn 3d": 53, "O 2p": 33, "Ca 3d": 7, "the rest": 7}}, "structure": {"cell": {"a": 9.13, "c": 10.518}, "sites": [["Ca", "18e", 0.3632, 0, 0.25], ["Mg", "6a", 0, 0, 0.25], ["Mn", "6b", 0, 0, 0], ["O", "36f", 0.025, 0.1774, 0.3905]], "relaxed_in": "r²SCAN+U (U = 1.7 eV on Mn)", "starting_structure": "a guess, made by putting other elements into another crystal's structure, and relaxing or resizing it with learned potentials"}, "ground_state": {"method": "r²SCAN+U", "program": "our DFT code", "energy_above_hull_meV_per_atom": 0, "magnetic_order": "antiferromagnetic"}, "run_times": {"this_property": ["Our DFT code, r²SCAN+U single point with density of states, 2 runs (22 atoms, 4×4×4 k-mesh, 9×9×9 k-mesh for the density of states, spin-polarised): 46 to 54 s each on 16 vCPUs (AMD EPYC).", "Of these, the runs added for the analysis of the shells (methods run: r²SCAN+U) used 14 vCPU-minutes.", "Of these, the runs added for the analysis of the band edges (methods run: r²SCAN+U) used 12 vCPU-minutes.", "A calculation may also rest on runs that weren't added for it."]}}